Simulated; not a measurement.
{"formula": "Lu5Ge3", "space_group": "P6_3/mcm", "property": "relaxed structure and ground state", "method": {"name": "AM05", "program": "VASP 6.6.1", "in_general": "The crystal is relaxed with density functional theory in VASP, a plane-wave PAW code, using AM05, a GGA functional, with spin. DFT starts from a learned potential's guess (PET-MAD or PET-OMat) where that lies near the starting structure, and from the starting structure too where the guess goes far. A few collinear magnetic orders are tried wherever a moment survives, and the relaxation keeps the starting symmetry unless such an order lowers it. All this is at 0 K, for perfectly ordered crystals, without zero-point energy, spin–orbit coupling, a Hubbard U or long-range dispersion forces. VASP gives the energies, forces and stresses, and our own optimiser moves the atoms and the cell, with the stress corrected for the finite cutoff."}, "values": {"volume_Å3_per_atom": 22.28, "density_g_per_cm3": 10.18, "formation_energy_eV_per_atom": -0.811, "band_gap_eV": 0.0, "magnetic_order": "none"}, "structure": {"cell": {"a": 8.201, "c": 6.12}, "sites": [["Lu", "4d", "1/3", "2/3", 0], ["Lu", "6g", 0.2408, 0, 0.25], ["Ge", "6g", 0.605, 0, 0.25]], "relaxed_in": "AM05", "starting_structure": "a calculated one from the Materials Project", "before_relaxation": {"space_group": "P6_3/mcm", "cell": {"a": 8.233, "c": 6.204}, "sites": [["Lu", "4d", "1/3", "2/3", 0], ["Lu", "6g", 0.2412, 0, 0.25], ["Ge", "6g", 0.6064, 0, 0.25]]}}, "notes_on_the_results": {"notes": ["Relaxed Lu₅Ge₃: space group P6_3/mcm, 16 atoms in the primitive cell, 22.28 Å³ per atom, 10.18 g/cm³", "Neighbours: Lu1 has 6 Ge at 2.95 Å and 8 Lu (2 at 3.06 and 6 at 3.53 Å). Lu2 has 5 Ge (2 at 2.83, 1 at 2.99 and 2 at 3.31 Å) and 10 Lu (2 at 3.42, 4 at 3.53 and 4 at 3.64 Å). Ge has 9 Lu at 2.83 to 3.31 Å. The shortest Ge–Ge distance is 3.51 Å.", "Formation energy: −0.811 eV per atom, from hcp Lu (space group P6_3/mmc) and Ge (space group Fd-3m).", "Magnetism: no moments. No lower state came from starting with parallel spins.", "Band gap (AM05): none, so it is a metal. The density of states at the Fermi level, averaged over about 0.1 eV, is 0.48 per eV per atom."]}, "run_times": {"this_calculation": ["VASP, AM05 single point, 4 runs (16 atoms): from 89 s (80 k-points, light settings) to 3.7 min (175 k-points) on 32 vCPUs (AMD EPYC), summing to 9.7 min.", "The learned potential PET-OMat, finite-difference Hessian to precondition DFT's relaxation (16 atoms): 10 s on 4 vCPUs (Intel Xeon).", "VASP, AM05 relaxation (16 atoms, 80 k-points, 4 steps): 4.3 min on 32 vCPUs (Intel Xeon).", "VASP, AM05 single point with band energies (16 atoms, 175 k-points, bands at 64 k-points): 4.9 min on 32 vCPUs (AMD EPYC).", "Together these used 10 vCPU-hours."]}}